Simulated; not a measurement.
{"formula": "SeO2", "space_group": "P4_2/mbc", "property": "electric field gradients and quadrupole couplings", "method": {"name": "r²SCAN+rVV10", "program": "dft", "known_error": "In our tests on 74 crystals, 83 quadrupole couplings of various elements lay typically 10% from the measured ones, and within 25% four times in five, though small ones can be far off."}, "notes": ["The gradients are for atoms at rest. Vzz is the tensor's principal value of largest size. A coupling is the size of eQVzz/h, for the isotope's tabulated quadrupole moment Q (Stone, IAEA, INDC(NDS)-0833, 2021). A site's number counts its element's sites in the structure's order.", "The remaining notes are on the crystal's structure and ground state.", "The gap in r²SCAN+rVV10 is typically 20 to 30% too narrow, by our tests."], "caution": "Some of these results are doubtful; see the notes after them.", "structure": {"cell": {"a": 8.283, "c": 5.065}, "sites": [["Se", "8h", 0.1352, 0.207, 0], ["O", "8g", 0.3622, 0.8622, 0.25], ["O", "8h", 0.0586, 0.8278, 0]], "relaxed_in": "r²SCAN+rVV10", "starting_structure": "a measured one from the Crystallography Open Database"}, "values": {"sites": {"Se": {"Vzz_1e21_V_per_m2": -39.4, "asymmetry": 0.23}, "O1": {"Vzz_1e21_V_per_m2": -14.7, "asymmetry": 0.99, "isotope": "17O", "quadrupole_coupling_size_MHz": 9.13, "highest_NQR_line_MHz": 2.42}, "O2": {"Vzz_1e21_V_per_m2": 13.7, "asymmetry": 0.31, "Vzz_axis": "at right angles to c (towards a neighbouring Se)", "isotope": "17O", "quadrupole_coupling_size_MHz": 8.47, "highest_NQR_line_MHz": 2.5}}}, "ground_state": {"method": "r²SCAN+rVV10", "program": "dft", "energy_above_hull_meV_per_atom": 0, "magnetic_order": "none"}, "notes_on_the_results": {"notes": ["By Löwdin's projections, O1's p orbital along the axis of Vzz holds 1.86 electrons, and the two across it 1.49 each on average; O2's p orbital along the axis of Vzz holds 1.40 electrons, and the two across it 1.77 each on average. These counts move charge from anions to cations, so they compare only between sites with like neighbours, and to about 0.03 electron. They can explain a change of tens of percent in a gradient, but no smaller one.", "Where the asymmetry is near 1, Vzz's sign and axis say little."]}, "run_times": {"this_property": ["r²SCAN+rVV10 single point with electric field gradients (24 atoms, 128 k-points): 8 s on 16 vCPUs (AMD EPYC).", "r²SCAN+rVV10 single point (24 atoms, 128 k-points): 10 s on 16 vCPUs (AMD EPYC).", "Together these used 4.8 vCPU-minutes."]}}